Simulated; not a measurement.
{"formula": "C12H12Cl2N4O4Pd", "space_group": "Cc", "property": "effective masses", "method": {"name": "r²SCAN+rVV10 without spin–orbit coupling or phonons, as the bare bands' conductivity masses, averaged over each edge's carriers at 300 K", "program": "The DFT code and BoltzTraP2 26.3.1"}, "notes": ["A carrier's mass is the harmonic mean over directions.", "The distance to the next band is the least at one k-point, among the states within 0.1 eV of the edge.", "A density-of-states mass gives the effective density of states at 300 K, and can lie under the conductivity mass where a band isn't parabolic.", "Values are capped at 50 mₑ. A heavier mass is only rough, and the interpolation's noise can make it far too light.", "Coordinates of k are in the reciprocal axes of the conventional cell.", "The remaining notes are on the crystal's structure and ground state.", "In a crystal of molecules, the gap in r²SCAN+rVV10 was typically 35 to 45% narrower than by G₀W₀ in our tests."], "caution": "Some of these results are doubtful; see the notes after them.", "values": {"electron_mass_mₑ": 3.4, "electron_masses_by_direction_mₑ": {"along b": 2.1, "along a": 3.0, "normal to the ab plane": 11}, "electron_density_of_states_mass_mₑ": 5.6, "effective_density_of_conduction_states_at_300_K_per_cm3": 3.3e+20, "conduction_bottom_at": "zone-boundary point k = (0.5, 0.5, −0.5)", "distance_to_the_next_conduction_band_eV": 0.0, "hole_mass_mₑ": "over 50", "hole_masses_by_direction_mₑ": {"at 6° from c": 41, "at 6° from the normal to the bc plane": "over 50", "along b": "over 50"}, "hole_density_of_states_mass_mₑ": 21, "effective_density_of_valence_states_at_300_K_per_cm3": 2.4e+21, "valence_top_at": "zone-boundary point k = (0, 1, 0)", "distance_to_the_next_valence_band_eV": 0.0}, "structure": {"cell": {"a": 5.486, "b": 25.628, "c": 10.981, "beta": 100.97}, "sites": [["Pd", "4a", -0.0016, 0.0617, 0.0014], ["C", "4a", 0.0192, 0.1975, 0.9406], ["C", "4a", 0.0446, 0.0784, 0.534], ["C", "4a", 0.0346, 0.1248, 0.4695], ["C", "4a", 0.0838, 0.2438, 0.0028], ["C", "4a", 0.1815, 0.3141, 0.553], ["C", "4a", 0.2076, 0.1338, 0.3946], ["C", "4a", 0.2286, 0.042, 0.5242], ["C", "4a", 0.2413, 0.2672, 0.613], ["C", "4a", 0.3221, 0.3318, 0.468], ["C", "4a", 0.3907, 0.0977, 0.3825], ["C", "4a", 0.4017, 0.0515, 0.4485], ["C", "4a", 0.4451, 0.2394, 0.589], ["O", "4a", 0.0517, 0.2164, 0.3497], ["O", "4a", 0.2189, 0.3281, 0.1519], ["O", "4a", 0.3424, 0.1894, 0.2566], ["O", "4a", 0.3852, 0.1761, 0.7291], ["N", "4a", 0.0197, 0.3072, 0.1608], ["N", "4a", 0.1989, 0.183, 0.3287], ["N", "4a", 0.237, 0.0055, 0.0919], ["N", "4a", 0.2677, 0.3812, 0.4099], ["H", "4a", 0.0436, 0.4772, 0.9419], ["H", "4a", 0.0283, 0.3371, 0.5728], ["H", "4a", 0.1232, 0.1835, 0.8726], ["H", "4a", 0.0869, 0.3923, 0.4068], ["H", "4a", 0.1359, 0.2527, 0.6796], ["H", "4a", 0.185, -0.0006, 0.1755], ["H", "4a", 0.2407, 0.2661, 0.9854], ["H", "4a", 0.2967, 0.3799, 0.3207], ["H", "4a", 0.4117, 0.0219, 0.1071], ["H", "4a", 0.4128, 0.4294, 0.0936], ["H", "4a", 0.3963, 0.3462, 0.9779], ["H", "4a", 0.5223, 0.106, 0.3231], ["Cl", "4a", 0.2206, 0.0664, 0.8441], ["Cl", "4a", 0.2814, 0.4428, 0.6623]], "relaxed_in": "r²SCAN+rVV10", "starting_structure": "a measured one from the Crystallography Open Database"}, "ground_state": {"method": "r²SCAN+rVV10", "program": "dft", "energy_above_hull_meV_per_atom": 378, "magnetic_order": "none"}, "notes_on_the_results": {"notes": ["Holes, whose edge lies at the zone-boundary point k = (0, 1, 0): 40.9 mₑ at 6° from c, 83 at 6° from the normal to the bc plane and 300 along b, with a harmonic mean of 75. Their density-of-states mass, with all bands and valleys, is 20.7 mₑ. At the edge's own wavevector, the next band lies 0.05 eV lower. Among the states within 0.1 eV of the edge, that vertical distance falls to zero.", "HSE06 puts the valence top at Γ, so the holes' masses may differ from these.", "The remaining notes are on the crystal's structure and ground state.", "Its volume ends 6% smaller than in the measured structure from which it began. The calculation leaves out thermal and zero-point expansion."], "on_the_method": {"known_error": "We have no test on crystals of molecules or on bands as narrow as its electrons' and holes', whose masses depend strongly on the functional, and whose real carriers often hop as small polarons."}}, "run_times": {"this_property": ["r²SCAN+rVV10 single point with band energies, 7 runs (70 atoms, 15 k-points): from 29 s (bands at 1 k-point) to 9.3 min (bands at 320 k-points) on 16 vCPUs (Intel Xeon), summing to 32 min.", "BoltzTraP2, band interpolation and Boltzmann transport (70 atoms, 12 bands, 538 irreducible k-points): 12 s on 4 vCPUs (AMD EPYC).", "Together these used 8.6 vCPU-hours."]}}